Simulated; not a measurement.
{"material": "amorphous Mg₀.₇Sc₀.₃O₁.₁₅ on monolayer WSe₂", "family": "amorphous insulators on monolayer channels", "design": {"channel": "WSe2", "host": "Mg", "guest": "Sc", "share": 0.3, "nitrogen": 0}, "what": "one periodic stack of amorphous Mg₀.₇Sc₀.₃O₁.₁₅ and monolayer WSe₂, with two interfaces", "formula": "Mg47Sc20W12H8O81Se24", "method": "A stack is periodic, with one perfect trigonal prismatic sheet of 12 formula units between the two faces of a film of the insulator. The film was melted and quenched alone by the learned potential PET-MAD, with every mass set to 25 u, and four hydrogens on each face, which extra anions balance (two H₂O in an oxide). Restraints kept it within 21 Å, the anions apart, and each hydrogen on an anion near its face. That potential, with D3's dispersion, laid the sheet on the film and set the stack's height. Then r²SCAN+rVV10 relaxed its atoms for up to about eight steps at Γ, and r²SCAN at one other k-point lined up the sheet and the film's middle by the potentials at their atoms. The insulator's edges are medians over 6 cells of the glass alone, which PET-MAD quenched and r²SCAN relaxed. They are from PBE0 with 1/ε∞ of exact exchange, in one snapshot of PET-MAD's zero-point and 300 K vibrations. The sheet is cut from the 2H crystal, as r²SCAN+rVV10 relaxes that. Its edges are the free sheet's in HSE06, each moved as spin–orbit coupling moves r²SCAN's. The code is our DFT code, but for the crystal, the spin–orbit shifts and the glass's ε∞, which are VASP's.", "check_against_measurements": {"summary": "This method failed its check, against 20 barriers for holes by photoemission on MoS₂ and WS₂ of one or more layers. A change of insulator was 1.31 eV off (root mean square), where 0.5 was allowed and predicting no change gives 1.28. The values were 1.0 eV off, and the worst, one each of TiO₂ and ZnO, 2.5 eV. Three changes of channel on silica were 0.95 eV off, against 0.57. Six conduction edges by internal photoemission were from 0.4 eV too low to 1.4 eV too high. These figures are from before hydrogen was tethered to the anions in the melt. The channel's gap, which the barrier for electrons subtracts, is unchecked, as are the density, the permittivity and the bonds.", "properties": {}}, "caveats": ["The barriers rest on the dipoles of the film's faces, which the potential and the assumed amount of hydrogen set, and the standard errors leave that out. The potential feels no long-range field, and nothing keeps a film unpolarised. So a stack's barriers are for the film's middle, between faces whose own can differ by 2 eV. An insulator that is grown on a sheet may meet it quite differently, and its screening of the sheet's gap isn't included.", "A stack has a gap if r²SCAN gives it over 0.3 eV at its one k-point. The others are averaged in, and the mean is unsound if they are the majority.", "By our own rule, a cell is partly crystallised if its cations' strongest Bragg peak is over half a perfect crystal's. Glassy ones have 0.15 to 0.4 of it, and some lie between.", "The hybrid's gaps of these glasses can miss those of real films by about 2 eV either way. Silica's is 9.9 eV against a measured 8.9 (Afanas'ev and Stesmans, 2000).", "The quick quench leaves defects in some films, such as molecules of water, or silicon with under four anions."], "this_stack": {"electron_barrier_ev": 2.562, "hole_barrier_ev": 1.482, "r2scan_gap_at_one_k_point_ev": 1.815}, "mean_of_all_stacks": {"electron_barrier_ev": 2.326, "hole_barrier_ev": 1.719, "percent_with_a_gap": 100.0}, "partly_crystallised": false, "strongest_bragg_peak_of_the_cations": 0.339, "closest_pair_across_without_hydrogen": {"atoms": "Se–O", "angstrom": 3.05}, "hydrogens_on_no_anion": 0, "oxygens_with_two_or_more_hydrogens": 0, "quench_ps": 15.0, "structure_from_learned_potential": {"lattice_angstrom": [[11.424, 0.0, 0.0], [-5.712, 9.894, 0.0], [0.0, 0.0, 25.443]], "sites_fractional": [["W", 0.1628, 0.6924, 0.061], ["Se", 0.8318, 0.3595, 0.9975], ["Se", 0.8311, 0.3595, 0.1288], ["W", 0.3314, 0.0294, 0.0619], ["Se", 0.9952, 0.6916, 0.9974], ["Se", 0.9992, 0.6928, 0.1282], ["W", 0.1662, 0.1946, 0.0644], ["Se", 0.8313, 0.8606, 0.9987], ["Se", 0.8316, 0.8594, 0.129], ["W", 0.3325, 0.5264, 0.0626], ["Se", 0.9993, 0.1931, 0.9992], ["Se", 0.9979, 0.1939, 0.1293], ["W", 0.499, 0.8606, 0.0617], ["Se", 0.1645, 0.5243, 0.997], ["Se", 0.1656, 0.5295, 0.1263], ["W", 0.4982, 0.3608, 0.0636], ["Se", 0.1638, 0.0288, 0.9982], ["Se", 0.1654, 0.0263, 0.1288], ["W", 0.6647, 0.6926, 0.0634], ["Se", 0.3313, 0.3588, 0.9977], ["Se", 0.3326, 0.3618, 0.1295], ["W", 0.831, 0.0269, 0.0642], ["Se", 0.4994, 0.6926, 0.9971], ["Se", 0.498, 0.6947, 0.1278], ["W", 0.6652, 0.1938, 0.063], ["Se", 0.3316, 0.8611, 0.9961], ["Se", 0.3287, 0.8605, 0.1242], ["W", 0.8309, 0.5257, 0.0633], ["Se", 0.4997, 0.1958, 0.9977], ["Se", 0.4976, 0.1927, 0.1282], ["W", 0.9984, 0.8596, 0.0634], ["Se", 0.6645, 0.5265, 0.9979], ["Se", 0.6652, 0.5267, 0.129], ["W", 0.9974, 0.3598, 0.0632], ["Se", 0.667, 0.0279, 0.9976], ["Se", 0.6624, 0.0262, 0.1283], ["Sc", 0.3546, 0.5527, 0.55], ["Sc", 0.9315, 0.7634, 0.6403], ["O", 0.5005, 0.5229, 0.4249], ["Mg", 0.0634, 0.6952, 0.3036], ["O", 0.7187, 0.6378, 0.3012], ["Sc", 0.015, 0.9089, 0.7519], ["O", 0.065, 0.9341, 0.5991], ["O", 0.0944, 0.1225, 0.5235], ["O", 0.2741, 0.0827, 0.3587], ["O", 0.3267, 0.1178, 0.5781], ["Mg", 0.3692, 0.4482, 0.6537], ["Mg", 0.4564, 0.0432, 0.5751], ["O", 0.2502, 0.8223, 0.4051], ["Sc", 0.5376, 0.0453, 0.6844], ["Mg", 0.8394, 0.1006, 0.8137], ["O", 0.9352, 0.286, 0.4632], ["Sc", 0.1254, 0.5001, 0.6839], ["Sc", 0.5871, 0.3487, 0.6822], ["Mg", 0.2725, 0.7328, 0.611], ["O", 0.4659, 0.5988, 0.2717], ["O", 0.2088, 0.5535, 0.4247], ["Mg", 0.0015, 0.0206, 0.8654], ["O", 0.1125, 0.843, 0.6948], ["Sc", 0.9112, 0.9524, 0.4765], ["Sc", 0.5447, 0.5672, 0.3469], ["Sc", 0.0545, 0.1895, 0.7026], ["Mg", 0.5465, 0.3837, 0.4404], ["O", 0.7032, 0.3594, 0.7478], ["Mg", 0.8473, 0.7999, 0.3452], ["O", 0.0051, 0.2461, 0.7726], ["Mg", 0.1172, 0.8224, 0.8448], ["O", 0.8029, 0.0228, 0.4349], ["O", 0.4444, 0.0796, 0.8706], ["Mg", 0.3234, 0.1148, 0.7527], ["O", 0.1732, 0.8623, 0.266], ["O", 0.9873, 0.7331, 0.7884], ["Mg", 0.4238, 0.9234, 0.8247], ["Mg", 0.0655, 0.7748, 0.4221], ["O", 0.1421, 0.2249, 0.4161], ["O", 0.5244, 0.813, 0.831], ["Mg", 0.341, 0.6565, 0.795], ["O", 0.671, 0.455, 0.5045], ["Sc", 0.2415, 0.0176, 0.6474], ["Sc", 0.154, 0.2183, 0.3395], ["O", 0.0253, 0.8742, 0.8953], ["O", 0.8801, 0.3754, 0.5693], ["O", 0.0214, 0.5189, 0.7518], ["Mg", 0.687, 0.6615, 0.7012], ["Mg", 0.3042, 0.1519, 0.8544], ["Mg", 0.2925, 0.693, 0.3713], ["Sc", 0.299, 0.7575, 0.4742], ["O", 0.0805, 0.9321, 0.4597], ["O", 0.708, 0.9216, 0.2544], ["Mg", 0.464, 0.0831, 0.4711], ["Sc", 0.6135, 0.9242, 0.3951], ["O", 0.2737, 0.2144, 0.2732], ["O", 0.3339, 0.4871, 0.8013], ["O", 0.6629, 0.7689, 0.3759], ["O", 0.8799, 0.9496, 0.7984], ["O", 0.7139, 0.716, 0.6173], ["O", 0.2908, 0.6822, 0.7219], ["Mg", 0.4627, 0.7418, 0.6834], ["O", 0.6282, 0.173, 0.6243], ["Mg", 0.6625, 0.2191, 0.3564], ["O", 0.1916, 0.9956, 0.8069], ["Mg", 0.4298, 0.23, 0.3192], ["Mg", 0.8519, 0.6296, 0.5002], ["O", 0.1658, 0.1955, 0.8667], ["O", 0.457, 0.8472, 0.3373], ["Sc", 0.1374, 0.7193, 0.7477], ["O", 0.2465, 0.7638, 0.8198], ["Mg", 0.777, 0.1234, 0.4959], ["O", 0.5498, 0.6743, 0.5334], ["O", 0.3281, 0.4083, 0.3437], ["O", 0.7581, 0.2163, 0.8188], ["O", 0.5115, 0.1148, 0.3019], ["O", 0.4817, 0.7929, 0.4494], ["O", 0.6637, 0.4182, 0.6124], ["O", 0.8229, 0.5913, 0.6867], ["Mg", 0.0196, 0.4243, 0.3058], ["O", 0.9236, 0.3593, 0.6745], ["Mg", 0.1764, 0.9774, 0.5319], ["O", 0.0881, 0.6056, 0.6312], ["O", 0.9128, 0.5144, 0.2739], ["Mg", 0.3223, 0.2649, 0.5354], ["Mg", 0.8636, 0.0552, 0.2955], ["O", 0.0072, 0.619, 0.4731], ["Mg", 0.2214, 0.1068, 0.4295], ["O", 0.3619, 0.9213, 0.6359], ["Sc", 0.59, 0.2158, 0.803], ["O", 0.3583, 0.6126, 0.6284], ["Mg", 0.0318, 0.5681, 0.5503], ["Mg", 0.3272, 0.4055, 0.2641], ["Mg", 0.1641, 0.0151, 0.2906], ["O", 0.5956, 0.9016, 0.6392], ["O", 0.8156, 0.9935, 0.5418], ["O", 0.7288, 0.0821, 0.3374], ["O", 0.8705, 0.8548, 0.697], ["O", 0.4262, 0.4275, 0.5836], ["Mg", 0.3811, 0.9796, 0.3613], ["O", 0.0006, 0.2452, 0.3211], ["Mg", 0.3183, 0.6447, 0.2635], ["O", 0.2368, 0.6436, 0.5406], ["O", 0.1602, 0.0958, 0.7109], ["Mg", 0.9848, 0.0506, 0.5865], ["O", 0.1847, 0.4463, 0.2428], ["Sc", 0.5683, 0.9737, 0.2811], ["Mg", 0.0038, 0.4692, 0.4321], ["O", 0.4388, 0.2719, 0.8009], ["O", 0.3932, 0.212, 0.4685], ["Mg", 0.8229, 0.5696, 0.7637], ["O", 0.7336, 0.1079, 0.7145], ["O", 0.9009, 0.6378, 0.5749], ["O", 0.5989, 0.3758, 0.3603], ["Sc", 0.6613, 0.8354, 0.5801], ["Mg", 0.8802, 0.4937, 0.6354], ["O", 0.795, 0.7578, 0.4786], ["Sc", 0.6273, 0.5458, 0.5703], ["O", 0.6144, 0.1319, 0.5198], ["O", 0.328, 0.926, 0.5138], ["O", 0.5119, 0.4687, 0.6999], ["Mg", 0.1715, 0.3244, 0.8184], ["Mg", 0.6503, 0.7323, 0.2547], ["Mg", 0.2986, 0.4403, 0.4226], ["Mg", 0.088, 0.2666, 0.4844], ["O", 0.6789, 0.6106, 0.7843], ["Mg", 0.691, 0.7856, 0.7959], ["O", 0.4733, 0.0426, 0.7647], ["Mg", 0.4865, 0.4624, 0.7801], ["Mg", 0.6037, 0.7035, 0.4556], ["O", 0.6088, 0.7766, 0.7283], ["O", 0.9893, 0.991, 0.3177], ["O", 0.2704, 0.3983, 0.5013], ["O", 0.1739, 0.6128, 0.3127], ["Sc", 0.8647, 0.3154, 0.7502], ["O", 0.948, 0.7013, 0.3602], ["Mg", 0.8897, 0.2038, 0.3894], ["O", 0.8536, 0.0529, 0.8863], ["O", 0.5475, 0.0737, 0.4079], ["O", 0.8696, 0.3787, 0.3681], ["O", 0.9144, 0.0978, 0.6464], ["Sc", 0.6944, 0.3149, 0.5548], ["Mg", 0.754, 0.9457, 0.6927], ["O", 0.4031, 0.8295, 0.2349], ["Mg", 0.811, 0.1944, 0.6379], ["Mg", 0.7946, 0.5152, 0.3358], ["O", 0.1832, 0.3603, 0.673], ["O", 0.4257, 0.1605, 0.6863], ["H", 0.1495, 0.4168, 0.208], ["H", 0.2523, 0.8662, 0.2502], ["H", 0.8841, 0.5128, 0.2384], ["H", 0.4084, 0.8417, 0.1975], ["H", 0.5255, 0.7959, 0.8681], ["H", 0.4804, 0.0921, 0.9057], ["H", 0.8555, 0.1103, 0.9138], ["H", 0.9594, 0.8129, 0.9197]]}, "structure_after_r2scan": {"lattice_angstrom": [[11.424, 0.0, 0.0], [-5.712, 9.894, 0.0], [0.0, 0.0, 25.443]], "sites_fractional": [["W", 0.1547, 0.7282, 0.0614], ["Se", 0.822, 0.3949, 0.9965], ["Se", 0.8214, 0.3942, 0.128], ["W", 0.3209, 0.0634, 0.0611], ["Se", 0.9867, 0.7264, 0.997], ["Se", 0.9887, 0.7286, 0.1277], ["W", 0.1559, 0.2284, 0.062], ["Se", 0.8226, 0.8957, 0.996], ["Se", 0.8226, 0.8952, 0.1279], ["W", 0.3217, 0.5614, 0.0615], ["Se", 0.989, 0.2289, 0.9967], ["Se", 0.9885, 0.228, 0.1277], ["W", 0.4884, 0.8955, 0.0613], ["Se", 0.1548, 0.5611, 0.9959], ["Se", 0.1562, 0.5639, 0.1272], ["W", 0.4891, 0.3964, 0.0617], ["Se", 0.1542, 0.0628, 0.9956], ["Se", 0.1554, 0.0619, 0.1278], ["W", 0.6568, 0.7289, 0.0617], ["Se", 0.3215, 0.3946, 0.9957], ["Se", 0.3231, 0.3955, 0.1273], ["W", 0.8214, 0.0612, 0.0621], ["Se", 0.4892, 0.7284, 0.9959], ["Se", 0.4895, 0.728, 0.1265], ["W", 0.6552, 0.228, 0.062], ["Se", 0.3209, 0.8954, 0.9955], ["Se", 0.3202, 0.8973, 0.1257], ["W", 0.821, 0.5607, 0.0625], ["Se", 0.4894, 0.2302, 0.9962], ["Se", 0.4879, 0.2287, 0.1273], ["W", 0.989, 0.8958, 0.0618], ["Se", 0.6563, 0.5623, 0.9961], ["Se", 0.655, 0.5621, 0.128], ["W", 0.9889, 0.3956, 0.0622], ["Se", 0.6557, 0.062, 0.996], ["Se", 0.6541, 0.0608, 0.1277], ["Sc", 0.3707, 0.5447, 0.5454], ["Sc", 0.9369, 0.7582, 0.6407], ["O", 0.5012, 0.5076, 0.4253], ["Mg", 0.0573, 0.6742, 0.3017], ["O", 0.7159, 0.6134, 0.3075], ["Sc", 0.0233, 0.9146, 0.7507], ["O", 0.0734, 0.9262, 0.6003], ["O", 0.0918, 0.1074, 0.5243], ["O", 0.2592, 0.058, 0.3592], ["O", 0.3369, 0.1072, 0.5788], ["Mg", 0.3859, 0.4657, 0.6528], ["Mg", 0.4683, 0.0331, 0.5798], ["O", 0.2505, 0.8051, 0.4065], ["Sc", 0.5578, 0.051, 0.6884], ["Mg", 0.8328, 0.0977, 0.8046], ["O", 0.9335, 0.2682, 0.4649], ["Sc", 0.1249, 0.5045, 0.6855], ["Sc", 0.5913, 0.3482, 0.6836], ["Mg", 0.2828, 0.731, 0.6049], ["O", 0.4532, 0.5756, 0.2784], ["O", 0.2084, 0.5314, 0.4218], ["Mg", 0.0011, 0.0293, 0.8633], ["O", 0.1195, 0.8431, 0.6958], ["Sc", 0.9164, 0.9411, 0.4757], ["Sc", 0.5373, 0.5252, 0.3481], ["Sc", 0.07, 0.2033, 0.7006], ["Mg", 0.5465, 0.3673, 0.4431], ["O", 0.7077, 0.3571, 0.7477], ["Mg", 0.842, 0.775, 0.3558], ["O", 0.0186, 0.2545, 0.7713], ["Mg", 0.1262, 0.8343, 0.845], ["O", 0.7986, 0.004, 0.4343], ["O", 0.4502, 0.0847, 0.8725], ["Mg", 0.3332, 0.1235, 0.7527], ["O", 0.1586, 0.8378, 0.2613], ["O", 0.9965, 0.7411, 0.7891], ["Mg", 0.4334, 0.9287, 0.8267], ["Mg", 0.0676, 0.7621, 0.4229], ["O", 0.1355, 0.2029, 0.4177], ["O", 0.5321, 0.8153, 0.8317], ["Mg", 0.3522, 0.6606, 0.795], ["O", 0.6745, 0.4419, 0.5046], ["Sc", 0.2515, 0.0125, 0.6493], ["Sc", 0.1388, 0.181, 0.341], ["O", 0.0245, 0.8815, 0.8948], ["O", 0.8842, 0.3642, 0.5718], ["O", 0.0212, 0.5263, 0.7523], ["Mg", 0.692, 0.6616, 0.7016], ["Mg", 0.3108, 0.1579, 0.8543], ["Mg", 0.2896, 0.6757, 0.3697], ["Sc", 0.2984, 0.7393, 0.474], ["O", 0.0885, 0.9188, 0.4632], ["O", 0.697, 0.9115, 0.2552], ["Mg", 0.464, 0.0647, 0.475], ["Sc", 0.6074, 0.91, 0.3939], ["O", 0.2518, 0.1843, 0.2707], ["O", 0.3428, 0.4909, 0.8041], ["O", 0.6504, 0.756, 0.3668], ["O", 0.8868, 0.9524, 0.7954], ["O", 0.7156, 0.7081, 0.6191], ["O", 0.2939, 0.6773, 0.722], ["Mg", 0.4696, 0.7565, 0.683], ["O", 0.6413, 0.1713, 0.6266], ["Mg", 0.6531, 0.2036, 0.3579], ["O", 0.2021, 0.0039, 0.8061], ["Mg", 0.4126, 0.2131, 0.3215], ["Mg", 0.8532, 0.6167, 0.4959], ["O", 0.1712, 0.1995, 0.8688], ["O", 0.4509, 0.8363, 0.3364], ["Sc", 0.1477, 0.7262, 0.7496], ["O", 0.2554, 0.7703, 0.821], ["Mg", 0.7754, 0.1015, 0.497], ["O", 0.5699, 0.6617, 0.5292], ["O", 0.3342, 0.3613, 0.3449], ["O", 0.7719, 0.2313, 0.8221], ["O", 0.5011, 0.1023, 0.3033], ["O", 0.4815, 0.7759, 0.4497], ["O", 0.6694, 0.4086, 0.6133], ["O", 0.8284, 0.5889, 0.6867], ["Mg", 0.0129, 0.4049, 0.3077], ["O", 0.9284, 0.3592, 0.676], ["Mg", 0.1835, 0.9639, 0.5343], ["O", 0.0951, 0.607, 0.6282], ["O", 0.9061, 0.4915, 0.2746], ["Mg", 0.3285, 0.254, 0.538], ["Mg", 0.8533, 0.0359, 0.298], ["O", 0.0125, 0.6053, 0.4738], ["Mg", 0.2229, 0.0927, 0.4319], ["O", 0.3743, 0.913, 0.6408], ["Sc", 0.5997, 0.2222, 0.8058], ["O", 0.4042, 0.6423, 0.6204], ["Mg", 0.0346, 0.5548, 0.5501], ["Mg", 0.3139, 0.3803, 0.2667], ["Mg", 0.1502, 0.9874, 0.2897], ["O", 0.6163, 0.9156, 0.6415], ["O", 0.8111, 0.9631, 0.5417], ["O", 0.7208, 0.07, 0.3381], ["O", 0.8786, 0.8547, 0.695], ["O", 0.4346, 0.4233, 0.5841], ["Mg", 0.3755, 0.9646, 0.363], ["O", 0.9967, 0.2261, 0.3223], ["Mg", 0.3128, 0.6268, 0.2612], ["O", 0.2381, 0.6198, 0.5384], ["O", 0.1691, 0.1011, 0.7092], ["Mg", 0.9831, 0.034, 0.5873], ["O", 0.1833, 0.4306, 0.2394], ["Sc", 0.5581, 0.9639, 0.2804], ["Mg", 0.0052, 0.4531, 0.4327], ["O", 0.4474, 0.2777, 0.8019], ["O", 0.3943, 0.1949, 0.4704], ["Mg", 0.8349, 0.5731, 0.7636], ["O", 0.7497, 0.1042, 0.7247], ["O", 0.8914, 0.628, 0.5726], ["O", 0.5949, 0.3582, 0.3629], ["Sc", 0.649, 0.8156, 0.5835], ["Mg", 0.8805, 0.4886, 0.6353], ["O", 0.81, 0.7457, 0.4582], ["Sc", 0.6414, 0.5406, 0.5714], ["O", 0.6185, 0.1178, 0.5224], ["O", 0.3328, 0.9038, 0.5195], ["O", 0.518, 0.4694, 0.7008], ["Mg", 0.1778, 0.3294, 0.8199], ["Mg", 0.6384, 0.7313, 0.2803], ["Mg", 0.2969, 0.417, 0.422], ["Mg", 0.0902, 0.2544, 0.4863], ["O", 0.6889, 0.613, 0.7847], ["Mg", 0.6979, 0.7872, 0.7955], ["O", 0.4887, 0.0486, 0.7673], ["Mg", 0.4948, 0.4668, 0.781], ["Mg", 0.6094, 0.6927, 0.4515], ["O", 0.6128, 0.7768, 0.7283], ["O", 0.9774, 0.9677, 0.3214], ["O", 0.2767, 0.3824, 0.5006], ["O", 0.1699, 0.5941, 0.3113], ["Sc", 0.873, 0.3215, 0.7523], ["O", 0.9524, 0.6833, 0.3611], ["Mg", 0.8834, 0.1878, 0.3907], ["O", 0.8495, 0.0578, 0.8806], ["O", 0.5407, 0.0566, 0.4097], ["O", 0.8675, 0.3628, 0.3698], ["O", 0.929, 0.106, 0.645], ["Sc", 0.6979, 0.3042, 0.5557], ["Mg", 0.7675, 0.9495, 0.6934], ["O", 0.392, 0.8137, 0.2335], ["Mg", 0.8311, 0.2051, 0.632], ["Mg", 0.7944, 0.4974, 0.3381], ["O", 0.1988, 0.3797, 0.672], ["O", 0.4348, 0.1574, 0.6873], ["H", 0.1369, 0.3859, 0.2076], ["H", 0.2405, 0.8444, 0.2469], ["H", 0.8723, 0.4862, 0.2396], ["H", 0.407, 0.8277, 0.1964], ["H", 0.5342, 0.7976, 0.8688], ["H", 0.4873, 0.0968, 0.9074], ["H", 0.8468, 0.1248, 0.9024], ["H", 0.9406, 0.8042, 0.9053]]}, "definitions": "The barrier for holes is the channel's valence edge less the insulator's, and that for electrons is the insulator's conduction edge less the channel's. By our own rule, the glass's valence edge passes over one filled level for every 20 anions, which in oxides usually puts it 0.2 to 0.7 eV under the highest, and with nitrogen can put it further. Its conduction edge passes over up to as many empty levels that are spread over fewer than ten atoms.", "run_times": ["r²SCAN and HSE06 on the channel in our DFT code, 2 runs (3 to 12 atoms): 24 to 45 s each on 16 vCPUs (AMD EPYC, Intel Xeon).", "melt, quench and vibrations of the glass with PET-MAD, 6 runs (129 atoms): 1,053 to 1,224 s each on 4 vCPUs (Intel Xeon).", "r²SCAN relaxation of the glass in our DFT code, 6 runs (129 atoms): 95 to 346 s each on 16 vCPUs (AMD EPYC, Intel Xeon).", "levels of the glass in our DFT code, once with HSE06 and twice with dielectric-dependent PBE0, 6 runs (129 atoms): 349 to 527 s each on 16 vCPUs (AMD EPYC).", "melt and quench of the film with PET-MAD, 16 runs (156 atoms): 1,357 to 3,594 s each on 4 vCPUs (AMD EPYC, Intel Xeon).", "relaxation of the sheet on the film with PET-MAD and D3, 16 runs (192 atoms): 542 to 952 s each on 4 vCPUs (AMD EPYC).", "r²SCAN+rVV10 relaxation of the stack in our DFT code, 16 runs (192 atoms): 79 to 324 s each on 16 vCPUs (AMD EPYC, Intel Xeon)."]}